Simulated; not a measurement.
{"formula": "Nb6VW", "space_group": "Amm2", "property": "relaxed structure and formation energy", "method": {"name": "r²SCAN", "program": "dft", "known_error": "On magnetic metals in our tests, it missed measured formation enthalpies by 0.08 eV per atom and volumes by 2% on average. Its competing phases and elements may have used any of our builds. Put on one zero, their energies agreed within 0.13 meV per atom in nine of ten, but about one magnetic run in fifty ended in another state."}, "notes": ["A learned potential took the relaxation's first steps, and DFT finished it. No distortion of lower symmetry was looked for, except any that an order of spins or orbitals brings, so the crystal may be unstable against one.", "The values with spin–orbit coupling rest on a further run, with no atom moved and the spins started along c. All the others leave it out.", "The hull is built from a list of measured and predicted phases of these elements, in the same method. Most of those were relaxed by a learned potential and then loosely by DFT, which in a few left the potential's cell as it was.", "In our tests the cohesive energies of 22 transition metals missed by 0.4 eV per atom on average, and a compound carries its elements' errors in proportion.", "The states at the Fermi level are averaged over about 0.1 eV.", "A label such as Nb1 counts that element's sites, in the structure's order.", "The formation energy is relative to bcc Nb, bcc V and bcc W.", "Our list of phases has no other structure of this formula, so none was compared.", "r²SCAN can give a metal moments that are too large, or that the real one lacks, and can choose the wrong order."], "structure": {"cell": {"a": 4.578, "b": 6.512, "c": 9.278}, "sites": [["Nb", "2a", 0, 0, 0], ["Nb", "2b", 0.5, 0, 0.2535], ["Nb", "4d", 0, 0.2461, 0.7508], ["Nb", "4e", 0.5, 0.2483, 0.5006], ["V", "2a", 0, 0, 0.5014], ["W", "2b", 0.5, 0, 0.7479]], "relaxed_in": "r²SCAN", "before_relaxation": {"source": "a calculated one from the Alexandria database", "space_group": "Amm2", "cell": {"a": 4.598, "b": 6.546, "c": 9.293}, "sites": [["Nb", "2a", 0, 0, 0], ["Nb", "2b", 0.5, 0, 0.2516], ["Nb", "4d", 0, 0.2458, 0.7497], ["Nb", "4e", 0.5, 0.2459, 0.5002], ["V", "2a", 0, 0, 0.5007], ["W", "2b", 0.5, 0, 0.7483]]}}, "values": {"formation_energy_eV_per_atom": 0.006, "energy_above_hull_meV_per_atom": 38, "cohesive_energy_eV_per_atom": 6.4, "band_gap_eV": 0.0, "states_at_fermi_level_per_eV_per_atom": 0.97, "unenhanced_sommerfeld_coefficient_mJ_per_K2_per_mol_of_atoms": 2.29, "density_g_per_cm3": 9.51, "volume_Å3_per_atom": 17.29, "magnetic_order": "antiferromagnetic", "kind_of_order_is_decided_in_this_method": true, "net_moment_μB_per_formula_unit": 0.0, "formation_energy_with_spin_orbit_eV_per_atom": 0.009, "band_gap_with_spin_orbit_eV": 0.0, "states_at_fermi_level_with_spin_orbit_per_eV_per_atom": 0.97, "dimensions_of_bonding": 3, "is_polar": true, "nearest_neighbours_Å": {"Nb–W": 2.79, "Nb–V": 2.8, "Nb–Nb": 2.81}, "neighbours": {"Nb1": "10 Nb (8 at 2.81 to 2.86 and 2 at 3.28 Å), 2 V at 3.26 Å and 2 W at 3.27 Å", "Nb2": "10 Nb (8 at 2.81 to 2.86 and 2 at 3.28 Å), 2 V at 3.25 Å and 2 W at 3.26 Å", "Nb3": "2 W at 2.79 Å, 10 Nb (4 at 2.81 to 2.86 and 6 at 3.20 to 3.31 Å) and 2 V at 2.81 and 2.85 Å", "Nb4": "2 V at 2.80 Å, 10 Nb (4 at 2.81 to 2.86 and 6 at 3.23 to 3.28 Å) and 2 W at 2.81 and 2.86 Å", "V": "12 Nb (8 at 2.80 to 2.85 and 4 at 3.25 to 3.26 Å) and 2 W at 3.24 Å", "W": "12 Nb (8 at 2.79 to 2.86 and 4 at 3.26 to 3.27 Å) and 2 V at 3.24 Å"}, "lowest_mixture_of_other_formulas": [{"formula": "Nb", "share_of_atoms": 0.583}, {"formula": "Nb2V3W", "space_group": "R-3m", "share_of_atoms": 0.25, "formation_energy_eV_per_atom": -0.089, "structure_is_from": "Alexandria"}, {"formula": "NbW", "space_group": "Fd-3m", "share_of_atoms": 0.167, "formation_energy_eV_per_atom": -0.058, "structure_is_from": "OQMD"}], "energy_above_that_mixture_meV_per_atom": 38}, "run_times": {"relaxation_and_ground_state": ["The learned potential PET-OMat, first guess at the structure, which DFT may not use (8 atoms): 7 s on 4 vCPUs (Intel Xeon).", "r²SCAN single point, 6 runs (8 atoms): from 11 s (72 k-points, spin-polarised) to 31 s (420 k-points, spin-polarised, light settings) on 4 vCPUs (AMD EPYC), summing to 2.3 min.", "r²SCAN single point, 8 runs (spin-polarised): from 15 s (16 atoms, 180 k-points, light settings) to 43 s (16 atoms, 336 k-points) on 16 vCPUs (AMD EPYC), summing to 3.2 min.", "r²SCAN relaxation, 3 runs (spin-polarised): from 24 s (8 atoms, 256 k-points, 6 steps) to 71 s (16 atoms, 336 k-points, 5 steps) on 16 vCPUs (AMD EPYC), summing to 2.4 min.", "r²SCAN single point with band energies (16 atoms, 336 k-points, bands at 240 k-points, spin-polarised): 69 s on 16 vCPUs (AMD EPYC).", "r²SCAN single point with density of states (16 atoms, 64 k-points, 512-point k-mesh for the density of states, spin-polarised): 42 s on 16 vCPUs (AMD EPYC).", "r²SCAN+SOC single point with density of states (16 atoms, 64 k-points, 512-point k-mesh for the density of states): 1.9 min on 16 vCPUs (AMD EPYC).", "Together these used 2.7 vCPU-hours."]}}